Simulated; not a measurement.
{"formula": "Tl2Ac2HfS6", "space_group": "C2/m", "property": "orbital make-up of the electronic states", "method": {"name": "r²SCAN+rVV10, with Löwdin's projections of the states", "program": "our DFT code", "known_error": "In our tests on 61 crystals, our DFT code and VASP agreed within 0.05 eV on a centre and 1 point on a share nine times in ten, but another choice of orbitals often changes a share by 10 to 60% of itself, and typically moves a centre by 0.1 eV, or by 0.3 for an early metal's d and 0.7 for a metal's p."}, "notes": ["Our DFT code projects the states on free atoms' orbitals, made orthogonal by Löwdin's method, and our own script averages over energy, so counts and shares are approximate.", "A shell's centre is the mean energy of the middle 80% of its filled states, over all its element's atoms, and its marks are the means around their 10% and 90% points. Its count includes its share of the bonds, so a formally empty shell has one too.", "Energies are from the valence-band top, and states are counted down to −12 eV, or −17 for Tl 6s, Tl 6p, Ac 6d, Hf 5d and S 3p. A shell may have gaps between its marks, so its centre is a mean and needn't be a level. Weight in a distant band can pull a mark far out, and the centre too.", "The shares of the highest filled and the lowest empty state are means over any states that are degenerate with them. Those within 0.3 eV can differ, since a flatter band nearby can outweigh that state.", "The rest of the states lies in shells that aren't named, such as most elements' outer s, or in no orbital, as between the atoms. Most metals' empty p shells aren't projected on, so their neighbours' counts and shares take in part of that weight.", "The d shell of Ac is wide enough to take in part of the neighbours' states, so its weight in the filled states can be too high.", "The f shell of Ac is empty in the free atom, so its count is mixed in from other states, and its weight in the filled states depends much on the projection.", "These states are calculated without spin–orbit coupling, which would split Hf 5d and Tl 6p.", "The remaining notes are on the crystal's structure and ground state.", "The gap in r²SCAN+rVV10 is typically 20 to 30% too narrow, by our tests."], "values": {"filled_shells": {"Tl 6s": {"electrons_per_atom": 1.9, "centre_eV": -4.19, "lower_mark_eV": -5.5, "upper_mark_eV": -0.8}, "Tl 6p": {"electrons_per_atom": 0.9, "centre_eV": null, "lower_mark_eV": null, "upper_mark_eV": -1.3}, "Ac 6d": {"electrons_per_atom": 1.7, "centre_eV": null, "lower_mark_eV": null, "upper_mark_eV": -1.4}, "Ac 5f": {"electrons_per_atom": 0.5, "centre_eV": -2.97, "lower_mark_eV": -10.7, "upper_mark_eV": -0.9}, "Hf 5d": {"electrons_per_atom": 2.5, "centre_eV": null, "lower_mark_eV": null, "upper_mark_eV": -1.6}, "S 3p": {"electrons_per_atom": 4.6, "centre_eV": -2.12, "lower_mark_eV": -3.8, "upper_mark_eV": -0.9}}, "shares_within_0.3_eV_of_the_valence_band_top_percent": {"S 3p": 71, "Tl 6s": 19, "Ac 5f": 3, "Tl 6p": 2, "Ac 6d": 1, "Hf 5d": 1, "the rest": 2}, "shares_within_0.3_eV_of_the_conduction_band_bottom_percent": {"Ac 6d": 45, "Hf 5d": 23, "Tl 6p": 11, "S 3p": 9, "Ac 5f": 2, "the rest": 10}, "shares_of_the_highest_filled_state_percent": {"S 3p": 72, "Tl 6s": 20, "Ac 5f": 4, "Tl 6p": 1, "the rest": 2}, "shares_of_the_lowest_empty_state_percent": {"Ac 6d": 50, "Hf 5d": 19, "Tl 6p": 13, "S 3p": 6, "Ac 5f": 1, "the rest": 11}}, "structure": {"cell": {"a": 7.332, "b": 12.443, "c": 7.643, "beta": 108.4}, "sites": [["Tl", "4g", 0, 0.1687, 0], ["Ac", "4h", 0, 0.3344, 0.5], ["Hf", "2c", 0, 0, 0.5], ["S", "4i", 0.2172, 0, 0.2909], ["S", "8j", 0.2146, 0.147, 0.7001]], "relaxed_in": "r²SCAN+rVV10", "starting_structure": "a calculated one from the Alexandria database"}, "ground_state": {"method": "r²SCAN+rVV10", "program": "our DFT code", "energy_above_hull_meV_per_atom": 114, "magnetic_order": "none"}, "notes_on_the_results": {"notes": ["Part of Tl 6p lies far down, among the s bands, which pull its lower mark down to −12.5 eV, and can pull its centre too, which comes out at −4.18 eV, so neither is given as a value.", "Part of Ac 6d lies far down, among the s bands, which pull its lower mark down to −12.1 eV, and can pull its centre too, which comes out at −4.22 eV, so neither is given as a value.", "Part of Hf 5d lies far down, among the s bands, which pull its lower mark down to −11.0 eV, and can pull its centre too, which comes out at −3.49 eV, so neither is given as a value."]}, "run_times": {"this_property": ["Our DFT code, r²SCAN+rVV10 single point with density of states (11 atoms, 4×4×4 k-mesh, 648-point k-mesh for the density of states): 59 s on 16 vCPUs (Intel Xeon)."]}}